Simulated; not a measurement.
{"property": "binding energies and charge levels of a defect pair", "host": "bixbyite Sc₂O₃", "formula": "Sc2O3", "space_group": "Ia-3", "defect": "Al on a site of Sc next to a vacancy of Sc", "symbol": "Al_Sc–v_Sc", "method": "The defects' values and the gaps are calculated by DFT, and not measured. The main ones are the hybrid HSE06's, with PBE0's and r²SCAN's beside them where those were obtained. The program is the DFT code (and for some runs version 0.2.0), a plane-wave PAW code, at 420 eV, with one mean-value k-point in each supercell. In every functional the cell is held at r²SCAN's lattice, and the host's sites and the distances between them are r²SCAN's. At each charge r²SCAN relaxed many starts in the small cell (sites, bonds made or broken, spins and random moves), and the best of those in the main cell. HSE06 then relaxed the best few at the charges that might be stable, with further starts where a carrier might settle on one atom. PBE0, whose gap is wider, relaxed HSE06's lowest states again. Charged cells have Kumagai and Oba's correction (Phys. Rev. B 89, 195205), by our own code, with the static permittivity. Band edges are the perfect crystal's in the same functional, a hybrid's from a coarse mesh plus r²SCAN's change to a fine one, and they aren't shifted to the measured gap. As a check of the size, r²SCAN's lowest structures were relaxed again in the large cell. There is no spin–orbit coupling, dispersion term or vibrational energy. Each run's spin is collinear and fixed. Open shells with no net spin were tried only on dangling bonds in a covalent crystal, or where some moments had turned over by themselves. Holes on separate anions were mostly tried only with parallel spins, so their net spin is undecided.", "known_error": "Against 60 measured levels of pairs, most of them in Si and none a deep one in an oxide, this method's HSE06 missed by 0.09 eV on average and by at most 0.42, so close levels or spins may be in the wrong order, and 14 of the 60 came out metastable or at or beyond a band's edge. Against 18 measured binding energies HSE06 missed by 0.21 eV on average and by at most 0.74, nearly always binding too strongly. Other functionals' values weren't checked against measurements. Levels in wide-gap oxides and nitrides are probably less sure, since they move with the share of exact exchange. The large cell moved about 95% of r²SCAN's levels and bindings by 0.09 eV or less, though it tends to move a layered host's further. Searching 61 defects again, with three times the random moves, found a lower state in HSE06 for 5 of them, by 0.2 to 0.5 eV, and at 7 of 183 stable charges.", "definitions": "The two parts are nearest neighbours of their kinds of site, and an interstitial lies beside its partner or on an atom beside it. A binding energy is the separate parts' energy less the pair's, so it's positive where they attract. At a fixed charge the parts share it in the cheapest way that their counted states allow, which may leave a hole (h⁺) or an electron (e⁻) to the crystal. At a given Fermi level each has its own stable charge, and electrons come and go at that level. A neutral defect is the lowest of its neutral state and its charged ones with their carriers given to the crystal, at the band's edge or self-trapped. Each charge has the lowest sites, shape and spin that were found for it, so a level may join states on unlike sites. Levels are thermodynamic. Stable charges, structures and unlabelled values are HSE06's. A level at or just beyond an edge is of a localised state, and may lie inside the real gap, above all where HSE06's is too narrow. Another functional's values are for the same charges, from its own valence band, and may lie outside its own gap. They're left out where no such state was obtained in it, or its lowest isn't counted. A state isn't counted if a carrier has over 30% of its weight spread on the far half of the atoms, so shallow, hydrogen-like levels are missing, and such a donor or acceptor shows as charged across the gap. Nor is one in which the host breaks down at an extreme charge, by joining its anions with more holes than the parts bring or by further atoms leaving their sites, though most that have a milder charge's shape do count, as do most pairs with v_O at +2. Such states weren't searched in full. A state's energy is its cell's less the perfect cell's, with its electrons exchanged at the valence band's top and no reservoir for its atoms. Its nearest atoms are in Å from its middle. An atom's moment is the spin in its share of the cell, which can be a neighbour's dangling bond's. A small v is a vacancy.", "notes_with_values_in_HSE06_unless_they_name_another_method": ["Some of these results are doubtful; see the notes after them."], "band_gap_eV": {"HSE06": 5.7, "PBE0": 6.45, "r2SCAN": 4.44}, "binding_energies": {"at_fixed_charge": [{"reaction": "Al_Sc(0) + v_Sc(+2) → Al_Sc–v_Sc(+2)", "doubt": "Undecided, since in HSE06 it would move by +0.4 eV with the rearranged states that aren't counted.", "binding_eV": {"HSE06": 0.6, "PBE0": 0.61, "r2SCAN": 0.54, "r2SCAN_in_the_large_cell": 0.49}}, {"reaction": "Al_Sc(0) + v_Sc(+1) → Al_Sc–v_Sc(+1)", "binding_eV": {"HSE06": 0.57, "PBE0": 0.58, "r2SCAN": 0.49, "r2SCAN_in_the_large_cell": 0.45}}, {"reaction": "Al_Sc(0) + v_Sc(0) → Al_Sc–v_Sc(0)", "binding_eV": {"HSE06": 0.43, "PBE0": 0.44, "r2SCAN": 0.42, "r2SCAN_in_the_large_cell": 0.39}}, {"reaction": "Al_Sc(0) + v_Sc(-3) → Al_Sc–v_Sc(-3)", "binding_eV": {"HSE06": -0.16, "PBE0": -0.15, "r2SCAN": -0.17, "r2SCAN_in_the_large_cell": -0.16}}], "by_fermi_level_in_HSE06": [{"fermi_level": "the host's own trapped hole's", "reaction": "Al_Sc(+1) + v_Sc(+2) + e⁻ → Al_Sc–v_Sc(+2)", "binding_eV": {"HSE06": 0.31}}, {"fermi_level": "mid-gap", "reaction": "Al_Sc(0) + v_Sc(-3) → Al_Sc–v_Sc(-3)", "binding_eV": {"HSE06": -0.16}}, {"fermi_level": "the conduction band's bottom", "reaction": "Al_Sc(-1) + v_Sc(-3) → Al_Sc–v_Sc(-3) + e⁻", "binding_eV": {"HSE06": -0.27}}], "between_neutral_defects_in_HSE06": {"binding_eV": {"HSE06": 0.43}, "with_their_carriers_in_the_crystal": []}}, "stable_charges_in_HSE06": [2, 1, 0, -3], "charge_transition_levels": [{"transition": "(+2/+1)", "above_valence_band_eV": {"HSE06": 0.72, "PBE0": 1.1, "r2SCAN": 0.07, "r2SCAN_in_the_large_cell": 0.07}, "below_conduction_band_in_HSE06_eV": 4.98}, {"transition": "(+1/0)", "above_valence_band_eV": {"HSE06": 1.03, "PBE0": 1.41, "r2SCAN": 0.32, "r2SCAN_in_the_large_cell": 0.31}, "below_conduction_band_in_HSE06_eV": 4.66}, {"transition": "(0/-3)", "above_valence_band_eV": {"HSE06": 1.97, "PBE0": 2.35, "r2SCAN": 1.16, "r2SCAN_in_the_large_cell": 1.16}, "below_conduction_band_in_HSE06_eV": 3.73}], "levels_of_metastable_charges_between": [{"transition": "(0/-1)", "above_valence_band_eV": {"HSE06": 2.09, "r2SCAN": 1.29}, "below_conduction_band_in_HSE06_eV": 3.61}, {"transition": "(-1/-2)", "above_valence_band_eV": {"HSE06": 2.0, "r2SCAN": 1.04}, "below_conduction_band_in_HSE06_eV": 3.7}, {"transition": "(-2/-3)", "above_valence_band_eV": {"HSE06": 1.83, "r2SCAN": 1.15}, "below_conduction_band_in_HSE06_eV": 3.87}], "parts_alone": {"Al_Sc": {"stable_charges_in_HSE06": [1, 0, -1], "charge_transition_levels": [{"transition": "(+1/0)", "above_valence_band_eV": {"HSE06": 0.49, "PBE0": 0.87, "r2SCAN": -0.14, "r2SCAN_in_the_large_cell": -0.15}, "below_conduction_band_in_HSE06_eV": 5.21}, {"transition": "(0/-1)", "above_valence_band_eV": {"HSE06": 5.58, "PBE0": 5.97, "r2SCAN": 4.69, "r2SCAN_in_the_large_cell": 4.69}, "below_conduction_band_in_HSE06_eV": 0.12}]}, "v_Sc": {"stable_charges_in_HSE06": [2, 1, 0, -3], "charge_transition_levels": [{"transition": "(+2/+1)", "above_valence_band_eV": {"HSE06": 0.69, "PBE0": 1.07, "r2SCAN": 0.02, "r2SCAN_in_the_large_cell": 0.03}, "below_conduction_band_in_HSE06_eV": 5.01}, {"transition": "(+1/0)", "above_valence_band_eV": {"HSE06": 0.89, "PBE0": 1.27, "r2SCAN": 0.24, "r2SCAN_in_the_large_cell": 0.25}, "below_conduction_band_in_HSE06_eV": 4.8}, {"transition": "(0/-3)", "above_valence_band_eV": {"HSE06": 1.77, "PBE0": 2.15, "r2SCAN": 0.96, "r2SCAN_in_the_large_cell": 0.98}, "below_conduction_band_in_HSE06_eV": 3.92}], "levels_of_metastable_charges_between": [{"transition": "(0/-1)", "above_valence_band_eV": {"HSE06": 2.01, "PBE0": 2.39, "r2SCAN": 1.21, "r2SCAN_in_the_large_cell": 1.21}, "below_conduction_band_in_HSE06_eV": 3.69}, {"transition": "(-1/-2)", "above_valence_band_eV": {"HSE06": 1.84, "PBE0": 2.22, "r2SCAN": 0.92, "r2SCAN_in_the_large_cell": 0.94}, "below_conduction_band_in_HSE06_eV": 3.85}, {"transition": "(-2/-3)", "above_valence_band_eV": {"HSE06": 1.47, "PBE0": 1.85, "r2SCAN": 0.76, "r2SCAN_in_the_large_cell": 0.78}, "below_conduction_band_in_HSE06_eV": 4.23}]}}, "states": [{"method": "HSE06", "charge": 2, "stable_for_fermi_levels_eV": [0.0, 0.72], "net_spin_μB": 1, "structure": "One Al lies on a 6-fold site of Sc, with 5 O at 1.79 to 1.98 Å. A 6-fold site of Sc is empty, 3.54 Å from the Al. Of the host's other atoms, these have drawn together: O–O from 2.84 to 1.30 Å. Of the host's other atoms, these have drawn apart: O–Sc from 2.16 to 2.99 Å. Its largest moments, in μB, are -0.89 on O, 0.85 on O, 0.49 on O and 0.45 on O. With opposed moments it may be a broken-symmetry stand-in, in which case the true spin state and the gaps to other spins may differ.", "energy_eV": {"HSE06": 3747.46}, "of_which_Kumagai_Oba_correction_eV": -0.12, "nearest_atoms": ["Al 0.16 1.14 -1.35", "O -0.80 2.47 -2.05", "O 1.54 -0.77 0.91", "O 1.59 0.31 -2.20", "O 1.55 -1.64 1.89", "O 1.22 2.21 -0.22", "O -1.10 0.55 0.05", "O -0.94 -0.09 -2.44", "O -1.39 -2.68 2.57", "O -1.01 0.23 3.02", "O -1.01 -2.52 -0.34"], "next_state_found": {"method": "HSE06", "higher_by_eV": {"HSE06": 0.01}, "net_spin_μB": 3, "structure": "One Al lies on a 6-fold site of Sc, with 5 O at 1.79 to 1.98 Å. A 6-fold site of Sc is empty, 3.54 Å from the Al. Of the host's other atoms, these have drawn together: O–O from 2.84 to 1.30 Å. Of the host's other atoms, these have drawn apart: O–Sc from 2.16 to 2.99 Å. Its largest moments, in μB, are 0.90 on O, 0.85 on O, 0.51 on O and 0.45 on O."}}, {"method": "HSE06", "charge": 1, "stable_for_fermi_levels_eV": [0.72, 1.03], "net_spin_μB": 0, "structure": "One Al lies on a 6-fold site of Sc, with 5 O at 1.79 to 1.97 Å. A 6-fold site of Sc is empty, 3.54 Å from the Al. Of the host's other atoms, these have drawn together: O–O from 2.84 to 1.30 Å. Of the host's other atoms, these have drawn apart: O–Sc from 2.16 to 3.01 Å. Its largest moments, in μB, are -0.89 on O, 0.47 on O and 0.47 on O. With opposed moments it may be a broken-symmetry stand-in, in which case the true spin state and the gaps to other spins may differ.", "energy_eV": {"HSE06": 3748.18}, "of_which_Kumagai_Oba_correction_eV": -0.15, "nearest_atoms": ["Al 0.16 1.14 -1.35", "O -0.81 2.47 -2.05", "O 1.56 -0.75 0.89", "O 1.59 0.31 -2.20", "O 1.58 -1.61 1.87", "O 1.22 2.21 -0.23", "O -0.93 -0.09 -2.44", "O -1.10 0.55 0.05", "O -1.33 -2.65 2.61", "O -1.01 -2.52 -0.38", "O -1.02 0.29 3.04"], "next_state_found": {"method": "HSE06", "higher_by_eV": {"HSE06": 0.01}, "net_spin_μB": 2, "structure": "One Al lies on a 6-fold site of Sc, with 5 O at 1.79 to 1.97 Å. A 6-fold site of Sc is empty, 3.54 Å from the Al. Of the host's other atoms, these have drawn together: O–O from 2.84 to 1.30 Å. Of the host's other atoms, these have drawn apart: Sc–O from 2.16 to 3.01 Å. Its largest moments, in μB, are 0.90 on O, 0.48 on O and 0.47 on O."}}, {"method": "HSE06", "charge": 0, "stable_for_fermi_levels_eV": [1.03, 1.97], "net_spin_μB": 1, "structure": "One Al lies on a 6-fold site of Sc, with 5 O at 1.82 to 2.04 Å. A 6-fold site of Sc is empty, 3.43 Å from the Al. Of the host's other atoms, these have drawn together: O–O from 2.84 to 1.30 Å. Of the host's other atoms, these have drawn apart: Sc–O from 2.16 to 2.99 Å. Its largest moments, in μB, are 0.50 on O and 0.45 on O.", "energy_eV": {"HSE06": 3749.212}, "of_which_Kumagai_Oba_correction_eV": 0, "nearest_atoms": ["Al 1.29 0.11 1.12", "O 2.11 -0.76 2.49", "O 0.05 -1.07 0.50", "O -0.86 1.63 -0.76", "O -1.84 1.64 -1.62", "O 0.25 1.26 2.26", "O 2.21 1.61 0.32", "O 2.57 -0.91 -0.09", "O -2.56 -1.28 -2.65", "O -3.02 -0.96 0.30", "O 0.44 -0.96 -2.54"], "next_state_found": {"method": "HSE06", "higher_by_eV": {"HSE06": 0.24}, "net_spin_μB": 1, "structure": "One Al lies on a 6-fold site of Sc, with 5 O at 1.83 to 1.96 Å. A 6-fold site of Sc is empty, 3.95 Å from the Al. Of the host's other atoms, these have drawn together: O–O from 2.84 to 1.30 Å. Of the host's other atoms, these have drawn apart: Sc–O from 2.16 to 3.02 Å and Sc–O from 2.16 to 3.02 Å. Its largest moments, in μB, are 0.52 on O and 0.43 on O."}}, {"method": "HSE06", "charge": -1, "stable_for_fermi_levels_eV": null, "net_spin_μB": 0, "structure": "One Al lies on a 6-fold site of Sc, with 5 O at 1.82 to 2.04 Å. A 6-fold site of Sc is empty, 3.42 Å from the Al. Of the host's other atoms, these have drawn together: O–O from 2.84 to 1.45 Å. Of the host's other atoms, these have drawn apart: Sc–O from 2.16 to 2.88 Å.", "energy_eV": {"HSE06": 3751.301}, "of_which_Kumagai_Oba_correction_eV": 0.362}, {"method": "HSE06", "charge": -2, "stable_for_fermi_levels_eV": null, "net_spin_μB": 1, "structure": "One Al lies on a 6-fold site of Sc, with 6 O at 1.83 to 2.03 Å. A 6-fold site of Sc is empty, 3.34 Å from the Al. Its largest moments, in μB, are 0.88 on O.", "energy_eV": {"HSE06": 3753.296}, "of_which_Kumagai_Oba_correction_eV": 0.882}, {"method": "HSE06", "charge": -3, "stable_for_fermi_levels_eV": [1.97, 5.7], "net_spin_μB": 0, "structure": "One Al lies on a 6-fold site of Sc, with 6 O at 1.82 to 2.15 Å. A 6-fold site of Sc is empty, 3.75 Å from the Al.", "energy_eV": {"HSE06": 3755.122}, "of_which_Kumagai_Oba_correction_eV": 1.629, "nearest_atoms": ["Al -1.40 -0.02 -1.25", "O -0.15 -1.07 -0.45", "O 0.00 0.91 -2.23", "O -2.07 -1.22 -2.66", "O -2.03 1.24 0.17", "O -2.57 1.34 -2.36", "O -2.67 -1.30 -0.09", "O 2.93 -1.39 0.13", "O 0.26 -1.56 2.64", "O 2.53 1.59 -0.16", "O -0.18 1.43 2.39", "O 2.82 1.16 2.84"], "next_state_found": {"method": "HSE06", "higher_by_eV": {"HSE06": 0.07}, "net_spin_μB": 0, "structure": "One Al lies on a 6-fold site of Sc, with 6 O at 1.85 to 2.11 Å. A 6-fold site of Sc is empty, 3.20 Å from the Al."}}, {"method": "HSE06", "charge": -4, "stable_for_fermi_levels_eV": null, "net_spin_μB": 1, "structure": "One Al lies on a 6-fold site of Sc, with 6 O at 1.85 to 2.06 Å. A 6-fold site of Sc is empty, 3.73 Å from the Al. Its largest moments, in μB, are 0.22 on Sc.", "energy_eV": {"HSE06": 3761.345}, "of_which_Kumagai_Oba_correction_eV": 2.486}], "search": {"charges_tried": [-7, -6, -5, -4, -3, -2, -1, 0, 1, 2, 3], "r2SCAN_relaxations_in_the_small_cell": 745, "r2SCAN_relaxations_in_the_main_cell": 54, "HSE06_relaxations": 62}, "host_crystal": {"lattice": "relaxed in r²SCAN", "primitive_cell_Å": ["4.9176 4.9176 4.9176", "4.9176 -4.9176 -4.9176", "-4.9176 4.9176 -4.9176"], "atoms_Å": ["Sc 0.0000 0.0000 0.0000", "Sc 0.0000 4.9176 0.0000", "Sc 0.0000 0.0000 -4.9176", "Sc 4.9176 0.0000 0.0000", "Sc -2.1054 4.9176 -2.4588", "Sc 7.0231 0.0000 -2.4588", "Sc 2.1054 0.0000 -2.4588", "Sc 2.8122 4.9176 -2.4588", "Sc 2.4588 2.8122 0.0000", "Sc 2.4588 2.1054 -4.9176", "Sc 7.3764 2.1054 0.0000", "Sc -2.4588 2.8122 -4.9176", "Sc 0.0000 2.4588 -7.0231", "Sc 4.9176 2.4588 2.1054", "Sc 4.9176 2.4588 -2.8122", "Sc 0.0000 2.4588 -2.1054", "O 0.9392 1.3915 -3.6275", "O 3.9784 3.5261 -1.2901", "O -0.9392 3.5261 -3.6275", "O 5.8568 1.3915 -1.2901", "O 0.9392 8.4438 -1.2901", "O 3.9784 -3.5261 -3.6275", "O -0.9392 6.3091 -1.2901", "O 5.8568 -1.3915 -3.6275", "O 1.2901 5.8568 -3.5261", "O 3.6275 -0.9392 -1.3915", "O 1.2901 3.9784 -1.3915", "O 3.6275 0.9392 -3.5261", "O 3.6275 5.8568 3.5261", "O 1.2901 -0.9392 -8.4438", "O 3.6275 3.9784 1.3915", "O 1.2901 0.9392 -6.3091", "O 1.3915 6.2077 0.9392", "O 3.5261 -1.2901 -5.8568", "O 3.5261 6.2077 -0.9392", "O 1.3915 -1.2901 -3.9784", "O 3.5261 3.6275 -3.9784", "O 1.3915 1.2901 -0.9392", "O 1.3915 3.6275 -5.8568", "O 3.5261 1.2901 0.9392"], "static_permittivity_in_r2SCAN_xx_yy_zz": [15.6, 15.6, 15.6], "supercells": {"small": {"atoms": 80, "nearest_image_Å": 9.8}, "main": {"atoms": 160, "nearest_image_Å": 13.9, "matrix": [[1, 2, 1], [-2, -1, -1], [-1, 0, 1]], "k_point": [-0.02, -0.23, 0.5]}, "large": {"atoms": 320, "nearest_image_Å": 17}}}, "notes_on_the_results": {"notes_with_values_in_HSE06_unless_they_name_another_method": ["Al_Sc–v_Sc(+2) has another spin within 0.1 eV, so its spin is undecided.", "Al_Sc–v_Sc(+2) has more bonds between the host's anions than at -3, so its further holes may be held by the rearranged host as much as by the defect.", "Al_Sc–v_Sc(+1) has another spin within 0.1 eV, so its spin is undecided.", "Al_Sc–v_Sc(+1) has more bonds between the host's anions than at -3, so its further holes may be held by the rearranged host as much as by the defect.", "Al_Sc–v_Sc(+2) has a state in which atoms of the host have joined or left their sites to take the further holes, which isn't counted. It would lie under the less positive charges for a Fermi level below 1.09 eV. The state that is given lies 0.44 eV above it.", "Al_Sc–v_Sc(+3) has a state in which atoms of the host have joined or left their sites to take the further holes, which isn't counted. It would lie under the less positive charges for a Fermi level below 0.80 eV.", "As the cell gives it, Al_Sc would also take the charge -2 within 0.3 eV of the conduction band. That isn't counted, as those electrons may be the host's own, and so may those of any level as near to that band.", "v_Sc(+2) has another spin within 0.1 eV, so its spin is undecided.", "v_Sc(+2) has more bonds between the host's anions than at -3, so its further holes may be held by the rearranged host as much as by the defect.", "v_Sc(+1) has another spin within 0.1 eV, so its spin is undecided.", "v_Sc(+1) has more bonds between the host's anions than at -3, so its further holes may be held by the rearranged host as much as by the defect.", "The search of v_Sc(+2) was cut short, or few of its relaxations ended as this defect, so a lower state may be missing.", "v_Sc(+3) has a state in which atoms of the host have joined or left their sites to take the further holes, which isn't counted. It would lie under the less positive charges for a Fermi level below 0.80 eV.", "In HSE06 the host traps a hole by itself, 0.19 eV from the band's edge, so a further one that a defect holds no more than 0.05 eV deeper isn't counted."]}, "run_times": ["search of many r²SCAN relaxations, four at a time, in the small cell, 15 runs (79 to 80 atoms): 860 to 2,935 s each on 16 vCPUs (AMD EPYC).", "r²SCAN relaxation, in the main cell, 55 runs: 52 to 626 s each on 8 vCPUs (AMD EPYC, Intel Xeon).", "HSE06 band edges, in the primitive cell (40 atoms): 11 s on 32 vCPUs (AMD EPYC).", "r²SCAN band edges, in the primitive cell, 2 runs (40 atoms): 11 to 17 s each on 32 vCPUs (AMD EPYC).", "HSE06 relaxation, in the main cell, 63 runs: 6 to 31 s each on one H100.", "HSE06 relaxation, in the main cell, which ended unfinished: 22 s on one H100.", "r²SCAN relaxation, in the large cell, 5 runs: 5 to 13 s each on one H100.", "PBE0 relaxation, in the main cell, 5 runs: 6 to 11 s each on one H100.", "PBE0 band edges, in the primitive cell (40 atoms): 13 s on 32 vCPUs (AMD EPYC)."]}